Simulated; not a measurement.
{"formula": "CsAuI4O12", "space_group": "P-1", "property": "effective masses", "method": {"name": "r²SCAN without spin–orbit coupling or phonons, as the bare bands' conductivity masses, averaged over each edge's carriers at 300 K", "program": "The DFT code and BoltzTraP2 26.3.1"}, "notes": ["A carrier's mass is the harmonic mean over directions.", "The distance to the next band is the least at one k-point, among the states within 0.1 eV of the edge.", "A density-of-states mass gives the effective density of states at 300 K, and can lie under the conductivity mass where a band isn't parabolic.", "Spin–orbit coupling on its heavy atoms can change the masses markedly.", "Coordinates of k are in the reciprocal axes of the conventional cell.", "The remaining notes are on the crystal's structure and ground state.", "In our tests on compounds of Rh, Ir, Pd, Pt or Au with oxygen or a halogen, the gap in r²SCAN was typically 30 to 50% narrower than HSE06's, which may itself be too wide."], "caution": "Some of these results are doubtful; see the notes after them.", "structure": {"cell": {"a": 7.753, "b": 7.965, "c": 10.977, "alpha": 75.13, "beta": 72.15, "gamma": 84.69}, "sites": [["Cs", "2i", 0.0529, 0.1813, 0.1428], ["Au", "2i", 0.4301, 0.9513, 0.7886], ["I", "2i", 0.2426, 0.3471, 0.7488], ["I", "2i", 0.2314, 0.7932, 0.4667], ["I", "2i", 0.2857, 0.287, 0.4145], ["I", "2i", 0.3374, 0.661, 0.1008], ["O", "2i", 0.047, 0.4127, 0.8631], ["O", "2i", 0.0581, 0.3125, 0.3991], ["O", "2i", 0.1368, 0.3215, 0.6276], ["O", "2i", 0.1782, 0.9815, 0.5342], ["O", "2i", 0.2222, 0.1097, 0.845], ["O", "2i", 0.3008, 0.7591, 0.9342], ["O", "2i", 0.2933, 0.8493, 0.1666], ["O", "2i", 0.3086, 0.6532, 0.5971], ["O", "2i", 0.3444, 0.5143, 0.3404], ["O", "2i", 0.3632, 0.2126, 0.2526], ["O", "2i", 0.4194, 0.3533, 0.9442], ["O", "2i", 0.4817, 0.8569, 0.3724]], "relaxed_in": "r²SCAN", "starting_structure": "a measured one from the Crystallography Open Database"}, "values": {"electron_mass_mₑ": 7.9, "electron_masses_by_direction_mₑ": {"at 23° from [10−1]": 4.8, "at 13° from b": 7.3, "at 5° from [101]": 27}, "electron_density_of_states_mass_mₑ": 5.7, "effective_density_of_conduction_states_at_300_K_per_cm3": 3.4e+20, "conduction_bottom_at": "zone-boundary point k = (0, 0.5, 0.5)", "distance_to_the_next_conduction_band_eV": 0.03, "hole_mass_mₑ": 9.0, "hole_masses_by_direction_mₑ": {"at 16° from [1−10]": 5.2, "at 14° from [110]": 11, "at 20° from c": 21}, "hole_density_of_states_mass_mₑ": 8.3, "effective_density_of_valence_states_at_300_K_per_cm3": 6e+20, "valence_top_at": "near k = (0.46, −0.38, 0.26)", "distance_to_the_next_valence_band_eV": 0.0}, "ground_state": {"method": "r²SCAN", "program": "dft", "energy_above_hull_meV_per_atom": 0, "magnetic_order": "none"}, "notes_on_the_results": {"notes": ["HSE06 puts the valence top at zone-boundary point k = (0.5, 0, 0.5), so the holes' masses may differ from these."], "on_the_method": {"known_error": "We have no test on bands as narrow as its electrons' and holes', whose masses depend strongly on the functional, and whose real carriers often hop as small polarons."}}, "run_times": {"this_property": ["r²SCAN single point with band energies, 6 runs (36 atoms, 18 k-points): from 12 s (bands at 1 k-point) to 85 s (bands at 320 k-points) on 16 vCPUs, summing to 4.7 min.", "BoltzTraP2, band interpolation and Boltzmann transport (36 atoms, 11 bands, 337 irreducible k-points): 5 s on 4 vCPUs (Intel Xeon).", "Together these used 76 vCPU-minutes."]}}